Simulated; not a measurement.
{"formula": "NbTe2", "space_group": "R3m", "property": "one free layer's structure and bands, and the energy to peel it off the crystal", "method": {"name": "r²SCAN+rVV10, with HSE06 for the gap that is marked so", "program": "dft", "known_error": "Layers with moments or a Hubbard U are all but untested against measurement, and in our tests of r²SCAN+rVV10 on others its exfoliation energies lay within the wide scatter of measurements for three crystals and 35% under the one measurement for a fourth, the gaps of 11 monolayers were on average a fifth narrower than tunnelling spectra give on a substrate (which itself narrows them), and the ionisation energies of three dichalcogenides were within 0.15 eV of the usual values on a substrate, so that with the narrow gaps their affinities came out 0.4 to 0.6 eV too large, while wide-gap BN's ionisation energy was 1.5 eV too small. Those tests were all without HSE06."}, "notes": ["Those differ slightly, which adds to the error of any difference between the runs, and can by itself fail a check.", "The layer's other figures leave out spin–orbit coupling.", "The free layer keeps the order of spins that it has within the crystal, and no other was tried.", "The shortest contact between the crystal's layers is Te–Te.", "The layer was relaxed with about 14 Å of vacuum between its images, keeping its symmetry, and wasn't tested for distortions or unstable vibrations. Its cell is converged to about 0.3% by its stress, with any steps made between relaxations in fixed cells.", "The space group and the ground state are the bulk crystal's, as are the sizes of the errors in the later notes, though their warnings about the method hold for the layer too.", "The remaining notes are on the crystal's structure and ground state.", "r²SCAN+rVV10 can give a metal moments that are too large, or that the real one lacks, and can choose the wrong order."], "caution": "Some of these results are doubtful; see the notes after them.", "structure": {"free_layer": {"layer_group_in_its_standard_setting": "p-6m2", "cell": {"a": 3.708, "b": 3.708, "gamma": 120.0}, "columns": ["element", "x", "y", "height_Å", "moment_within_its_sphere_μB"], "atoms": [["Nb", 0.6667, 0.3333, 0.0, 0.7], ["Te", 0.0, 0.0, -1.828, -0.02], ["Te", 0.0, 0.0, 1.828, -0.02]], "relaxed_in": "r²SCAN+rVV10"}, "bulk_crystal": {"cell": {"a": 3.708, "c": 20.865}, "sites": [["Nb", "3a", 0, 0, 0], ["Te", "3a", 0, 0, 0.2464], ["Te", "3a", 0, 0, 0.4208]], "relaxed_in": "r²SCAN+rVV10", "starting_structure": "a calculated one from the Open Quantum Materials Database"}}, "values": {"exfoliation_energy_meV_per_Å2": 22.5, "exfoliation_energy_meV_per_atom": 89, "layer_band_gap_eV": 0.1, "layer_gap_is_direct": false, "layer_least_direct_gap_within_one_spin_eV": 0.71, "layer_valence_top_at": "K", "layer_conduction_bottom_at": "a point 0.8 of the way from Γ to M", "layer_band_gap_hse06_eV": 0.42, "layer_band_gap_with_spin_orbit_eV": 0.0, "layer_ionisation_energy_eV": 5.19, "layer_electron_affinity_eV": 5.1, "layer_magnetic_order": "ferromagnetic", "layer_net_moment_μB_per_formula_unit": 1.0, "layer_thickness_between_outermost_nuclei_Å": 3.66, "layer_strain_when_freed_percent": 0.0, "layer_spacing_in_the_crystal_Å": 6.95, "shortest_contact_between_layers_Å": 3.95}, "ground_state": {"method": "r²SCAN+rVV10", "program": "dft", "energy_above_hull_meV_per_atom": 0, "magnetic_order": "ferromagnetic", "kind_of_order_is_decided_in_this_method": false}, "notes_on_the_results": {"notes": ["The edges of the layer's gap belong to opposite spins.", "Where the edges lie is less sure than the gap, since other valleys may come close.", "In HSE06, by the DFT code, at the same positions and without spin–orbit coupling, the layer's gap is 0.42 eV. The crystal's gap in HSE06 is zero.", "In the DFT code's r²SCAN+rVV10, the layer's gap is none, or under 0.05 eV, with spin–orbit coupling and 0.10 eV without. The run with the coupling was started with the spins along the layer's normal. The coupling may have inverted the bands, which wasn't tested.", "r²SCAN can give a metal moments that the real one lacks, so the layer's may be false, and so may the gap that it has with them.", "The remaining notes are on the crystal's structure and ground state.", "The magnetic order is undecided, since the lowest states are too close to rank with confidence."]}, "run_times": {"this_property": ["r²SCAN+rVV10 single point, 2 runs (3 atoms, 2,250 k-points, spin-polarised): 22 to 45 s each on 16 vCPUs (AMD EPYC).", "r²SCAN+rVV10 single point, 2 runs (3 atoms, spin-polarised, cell with vacuum): 14 s (81 k-points) and 19 s (225 k-points) on 4 vCPUs.", "r²SCAN+rVV10 relaxation in a fixed cell, 2 runs (3 atoms, 225 k-points, spin-polarised, cell with vacuum, 4 steps): 23 to 29 s each on 4 vCPUs (AMD EPYC).", "r²SCAN+rVV10 single point with band energies, 5 runs (3 atoms, spin-polarised, cell with vacuum): from 10 s (81 k-points, bands at 32 k-points) to 27 s (81 k-points, bands at 77 k-points) on 4 vCPUs, summing to 92 s.", "HSE06 single point with band energies (3 atoms, 72 k-points, bands at 2 k-points, spin-polarised, cell with vacuum): 28 s on 16 vCPUs (AMD EPYC).", "PBEsol+U single point, 5 runs (3 atoms, spin-polarised): from 3 s (32 k-points) to 7 s (16 k-points, cell with vacuum) on 4 vCPUs (AMD EPYC), summing to 25 s.", "HSE06 single point (3 atoms, 72 k-points, spin-polarised, cell with vacuum): 47 s on 16 vCPUs (AMD EPYC).", "HSE06 single point with band energies, 2 runs (3 atoms, 256 k-points, bands at 5 k-points, spin-polarised): 2.1 to 2.5 min each on 16 vCPUs (AMD EPYC).", "PBEsol+U search for the lowest filling of the orbitals (3 atoms, 32 k-points, spin-polarised, light settings): 3 s on 4 vCPUs (AMD EPYC).", "r²SCAN+rVV10+SOC single point with band energies (3 atoms, 98 k-points, bands at 15 k-points, cell with vacuum): 73 s on 4 vCPUs (AMD EPYC).", "Together these used 2.2 vCPU-hours."]}}